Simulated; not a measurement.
{"formula": "V2IBr3", "space_group": "C2/m", "property": "electric field gradients and quadrupole couplings", "method": {"name": "r²SCAN+U+rVV10 (U = 1 eV on V)", "program": "dft", "known_error": "In our tests on 74 crystals, none a known magnet or with a U, 83 quadrupole couplings lay typically 10% from the measured ones, but small ones can be far off, and in four salts with nearly degenerate d orbitals Fe's Mössbauer splittings were mostly 1.6 to 3 times too large."}, "notes": ["The gradients are for atoms at rest. Vzz is the tensor's principal value of largest size. A coupling is the size of eQVzz/h, for the isotope's tabulated quadrupole moment Q (Stone, IAEA, INDC(NDS)-0833, 2021). A site's number counts its element's sites in the structure's order.", "Spin–orbit coupling is left out, which can move the gradients at and beside I. In our tests it moved some heavy elements' by next to nothing, and Bi's in Bi₂Se₃ by over half.", "The gradients are those of the magnetic state, whose order, uneven filling of the orbitals or slight distortion can give a site a gradient or an asymmetry that the structure's symmetry forbids. Where it makes a site's atoms differ, the largest is given. An NQR line leaves out the hyperfine field of that order, which would split it.", "The remaining notes are on the crystal's structure and ground state.", "In our tests on five chlorides and bromides, the gap in r²SCAN with a U was up to 1.5 eV too narrow.", "r²SCAN+U+rVV10 can choose the wrong magnetic order, or give one to a crystal that really has none."], "caution": "Some of these results are doubtful; see the notes after them.", "structure": {"cell": {"a": 16.692, "b": 3.892, "c": 13.172, "beta": 128.52}, "sites": [["V", "4i", 0.248, 0, 0.1227], ["V", "4i", 0.2507, 0, 0.6225], ["I", "4i", 0.1173, 0, 0.1906], ["Br", "4i", 0.1398, 0, 0.7053], ["Br", "4i", 0.3644, 0, 0.544], ["Br", "4i", 0.3632, 0, 0.0497]], "relaxed_in": "r²SCAN+U+rVV10 (U = 1 eV on V)", "starting_structure": "a guess, made by putting other elements into another crystal's structure, and relaxing or resizing it with learned potentials"}, "values": {"sites": {"V1": {"Vzz_1e21_V_per_m2": -0.67, "asymmetry": 0.68, "isotope": "51V", "quadrupole_coupling_size_MHz": 0.848, "highest_NQR_line_MHz": 0.173}, "V2": {"Vzz_1e21_V_per_m2": 0.52, "asymmetry": 0.65, "isotope": "51V", "quadrupole_coupling_size_MHz": 0.65, "highest_NQR_line_MHz": 0.133}, "I": {"Vzz_1e21_V_per_m2": -0.69, "asymmetry": 0.66, "isotope": "127I", "quadrupole_coupling_size_MHz": 11.5, "highest_NQR_line_MHz": 3.23}, "Br1": {"Vzz_1e21_V_per_m2": -4.35, "asymmetry": 0.39, "Vzz_axis": "at 55° to its shortest bond (to V)", "isotope": "79Br", "quadrupole_coupling_size_MHz": 32.5, "highest_NQR_line_MHz": 16.6}, "Br2": {"Vzz_1e21_V_per_m2": -3.28, "asymmetry": 0.91, "Vzz_axis": "at 48° to its shortest bond (to V)", "isotope": "79Br", "quadrupole_coupling_size_MHz": 24.5, "highest_NQR_line_MHz": 13.8}, "Br3": {"Vzz_1e21_V_per_m2": -4.48, "asymmetry": 0.37, "Vzz_axis": "at 59° to its shortest bond (to V)", "isotope": "79Br", "quadrupole_coupling_size_MHz": 33.4, "highest_NQR_line_MHz": 17.1}}}, "ground_state": {"method": "r²SCAN+U+rVV10", "program": "dft", "energy_above_hull_meV_per_atom": 14, "magnetic_order": "antiferromagnetic"}, "notes_on_the_results": {"notes": ["By Löwdin's projections, Br1's p orbital along the axis of Vzz holds 1.85 electrons, and the two across it 1.81 each on average; Br2's p orbital along the axis of Vzz holds 1.85 electrons, and the two across it 1.81 each on average; Br3's p orbital along the axis of Vzz holds 1.85 electrons, and the two across it 1.81 each on average. These counts move charge from anions to cations, so they compare only between sites with like neighbours, and to about 0.03 electron. In our tests an imbalance of under 0.2 electron followed the gradient poorly.", "Where the asymmetry is near 1, Vzz's sign and axis say little."]}, "run_times": {"this_property": ["r²SCAN+U+rVV10 single point with electric field gradients (12 atoms, 120 k-points, spin-polarised): 20 s on 16 vCPUs (AMD EPYC).", "r²SCAN+U+rVV10 single point (12 atoms, 120 k-points, spin-polarised): 37 s on 16 vCPUs (AMD EPYC).", "Together these used 15 vCPU-minutes."]}}